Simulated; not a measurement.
{"formula": "Ag3CuS2", "space_group": "I4_1/amd", "property": "a calculation that gave no result", "of": {"calculation": "the study of a defect", "settings": {"put": "vacancy", "on": "S", "light": true}}, "method": {"name": "the study of a defect, for the crystal as relaxed in r²SCAN", "program": "VASP 6.6.1"}, "notes": ["The remaining notes are on the crystal's structure and ground state.", "A real form can lie above another if it is made at high pressure or temperature. DFT can also misrank two forms, as r²SCAN puts rutile above anatase, and hcp Co above bcc.", "r²SCAN puts Cu's and Ag's filled d levels too high, so such a compound's gap is typically 0.6 to 1.1 eV too narrow, and can close."], "caution": "The crystal's structure or ground state is in some doubt; see the notes after the results.", "structure": {"origin_choice": 2, "cell": {"a": 8.537, "c": 12.064}, "sites": [["Ag", "8c", 0, 0, 0], ["Ag", "16g", 0.3153, 0.5653, 0.875], ["Cu", "8e", 0, 0.25, 0.2245], ["S", "16h", 0, -0.0023, 0.2131]], "relaxed_in": "r²SCAN", "starting_structure": "a measured one from the Crystallography Open Database"}, "ground_state": {"method": "r²SCAN", "program": "our DFT code", "energy_above_hull_meV_per_atom": 31, "magnetic_order": "none"}, "notes_on_the_results": {"notes": ["The perfect supercell's relaxation ran out of time or didn't settle.", "The remaining notes are on the crystal's structure and ground state.", "Another structure of this formula, one from the Materials Project in space group I4_1/a, lies 19 meV per atom below the crystal."]}, "run_times": {"this_calculation": ["Our DFT code, r²SCAN single point (24 atoms, 3×3×3 k-mesh): 15 s on 4 vCPUs (AMD EPYC).", "Our DFT code, HSE06 single point with band energies (24 atoms, 75 k-points, bands at 1 k-point): 3.2 min on 32 vCPUs (AMD EPYC).", "Our DFT code, HSE06 single point (24 atoms, 75 k-points): 4.5 min on 16 vCPUs (AMD EPYC).", "Our DFT code, r²SCAN single point with band energies (24 atoms, 75 k-points, bands at 4 k-points): 15 s on 4 vCPUs (AMD EPYC).", "Our DFT code, r²SCAN DFPT permittivity and Born charges with their ground state (24 atoms, 3×3×3 k-mesh): 11 min on 16 vCPUs (AMD EPYC).", "Our DFT code, r²SCAN DFPT Γ-point phonons with their ground state (24 atoms, 3×3×3 k-mesh): 39 min on 16 vCPUs (AMD EPYC)."]}}